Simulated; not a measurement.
{"formula": "ZnFeCrO4", "space_group": "Imma", "property": "effective masses", "method": {"name": "r²SCAN+U without spin–orbit coupling or phonons, as the bare bands' conductivity masses, averaged over each edge's carriers at 300 K", "program": "The DFT code and BoltzTraP2 26.3.1", "known_error": "We have no test on magnets, whose masses depend strongly on the functional and the U."}, "notes": ["A carrier's mass is the harmonic mean over directions.", "The distance to the next band is the least at one k-point, among the states within 0.1 eV of the edge.", "A density-of-states mass is that of one band with both spins which would hold as many carriers.", "The moments are held in their order, which a real crystal may have lost at 300 K. Another order, even of nearly the same energy, can halve or double a heavy mass.", "These masses can depend strongly on the U, and with the same U two codes differed by a quarter in one of our tests. Real carriers in such a crystal may hop as small polarons, which are left out.", "Coordinates of k are in the reciprocal axes of the conventional cell.", "The remaining notes are on the crystal's structure and ground state.", "In our tests on oxides, the gap in r²SCAN with a U missed measured ones by 0.5 eV on average, and was about as often too wide as too narrow.", "r²SCAN+U can choose the wrong magnetic order, or give one to a crystal that really has none."], "caution": "Some of these results are doubtful; see the notes after them.", "structure": {"cell": {"a": 5.93, "b": 5.943, "c": 8.372}, "sites": [["Zn", "4e", 0, 0.25, 0.6267], ["Fe", "4c", 0.25, 0.25, 0.25], ["Cr", "4a", 0, 0, 0], ["O", "8h", 0, 0.0192, 0.2377], ["O", "8i", 0.2256, 0.25, 0.0078]], "relaxed_in": "r²SCAN+U (U = 2.5 eV on Fe and 1 eV on Cr)", "starting_structure": "a calculated one from the Materials Project"}, "values": {"electron_mass_mₑ": 2.5, "electron_masses_by_direction_mₑ": {"along a": 1.1, "along b": 3.5, "along c": 44}, "electron_density_of_states_mass_mₑ": 2.7, "effective_density_of_conduction_states_at_300_K_per_cm3": 1.1e+20, "conduction_bottom_at": "Γ", "distance_to_the_next_conduction_band_of_its_spin_eV": 0.19, "distance_to_the_conduction_bottom_of_the_other_spin_eV": 1.47, "hole_mass_mₑ": 2.1, "hole_masses_by_direction_mₑ": {"along c": 1.8, "along b": 2.0, "along a": 2.8}, "hole_density_of_states_mass_mₑ": 1.3, "effective_density_of_valence_states_at_300_K_per_cm3": 3.7e+19, "valence_top_at": "zone-boundary point k = (0, 0, 1)", "distance_to_the_next_valence_band_of_its_spin_eV": 0.12, "distance_to_the_valence_top_of_the_other_spin_eV": 0.51}, "ground_state": {"method": "r²SCAN+U", "program": "dft", "energy_above_hull_meV_per_atom": 0, "magnetic_order": "ferrimagnetic"}, "notes_on_the_results": {"notes": ["The gap of these bands, 1.58 eV, is well under HSE06's, 2.68, but HSE06 can overstate the gaps of such compounds, so either may be the nearer."]}, "run_times": {"this_property": ["r²SCAN+U single point with band energies, 5 runs (14 atoms, 300 k-points, spin-polarised): from 18 s (bands at 64 k-points) to 39 s (bands at 320 k-points) on 16 vCPUs (AMD EPYC), summing to 2.5 min.", "BoltzTraP2, band interpolation and Boltzmann transport (14 atoms, 8 bands, 531 irreducible k-points): 9 s on 4 vCPUs (Intel Xeon).", "Together these used 40 vCPU-minutes."]}}